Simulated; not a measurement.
{"formula": "La2IrCuC", "space_group": "P4/mmm", "property": "relaxed structure and formation energy", "method": {"name": "r²SCAN", "program": "dft", "known_error": "On alloys and other crystals with few anions or none in our tests, it missed measured formation enthalpies by 0.05 eV per atom and volumes by 1.5% on average. Its competing phases and elements may have used any of our builds. Put on one zero, their energies agreed within 0.13 meV per atom in nine of ten, but about one magnetic run in fifty ended in another state."}, "notes": ["A learned potential took the relaxation's first steps, and DFT finished it. No distortion of lower symmetry was looked for, except any that an order of spins or orbitals brings, so the crystal may be unstable against one.", "The values with spin–orbit coupling rest on a further run, with no atom moved. All the others leave it out.", "The hull is built from a list of measured and predicted phases of these elements, in the same method. Most of those were relaxed by a learned potential and then loosely by DFT, which in a few left the potential's cell as it was.", "In our tests the cohesive energies of 22 transition metals missed by 0.4 eV per atom on average, and a compound carries its elements' errors in proportion.", "The states at the Fermi level are averaged over about 0.1 eV.", "Our list of phases has no other structure of this formula, so none was compared."], "values": {"formation_energy_eV_per_atom": -0.417, "energy_above_hull_meV_per_atom": 63, "cohesive_energy_eV_per_atom": 5.72, "band_gap_eV": 0.0, "states_at_fermi_level_per_eV_per_atom": 0.36, "unenhanced_sommerfeld_coefficient_mJ_per_K2_per_mol_of_atoms": 0.85, "density_g_per_cm3": 8.29, "volume_Å3_per_atom": 21.87, "magnetic_order": "none", "formation_energy_with_spin_orbit_eV_per_atom": -0.42, "band_gap_with_spin_orbit_eV": 0.0, "states_at_fermi_level_with_spin_orbit_per_eV_per_atom": 0.36, "dimensions_of_bonding": 3, "is_polar": false, "nearest_neighbours_Å": {"Ir–C": 1.92, "La–C": 2.67, "La–Cu": 3.29}, "neighbours": {"La": "2 C at 2.67 Å (180° apart), 4 Ir at 3.29 Å, 4 Cu at 3.29 Å and 6 La (4 at 3.77 and 2 at 3.84 Å)", "Ir": "2 C at 1.92 Å (180° apart) and 8 La at 3.29 Å", "Cu": "8 La at 3.29 Å", "C": "2 Ir at 1.92 Å (180° apart) and 4 La at 2.67 Å [CIr₂La₄ octahedron]"}, "shortest_distances_of_other_pairs_Å": {"Ir–Cu": 3.77, "Ir–Ir": 3.84, "Cu–Cu": 3.84}, "lowest_mixture_of_other_formulas": [{"formula": "La4Ir3", "space_group": "I-43d", "share_of_atoms": 0.42, "formation_energy_eV_per_atom": -0.76, "structure_is_by_analogy": true}, {"formula": "LaC2", "space_group": "I4/mmm", "share_of_atoms": 0.3, "formation_energy_eV_per_atom": -0.322, "structure_is_from": "the Materials Project"}, {"formula": "LaCu5", "space_group": "P6/mmm", "share_of_atoms": 0.24, "formation_energy_eV_per_atom": -0.137, "structure_is_from": "the Materials Project"}, {"formula": "LaIr", "space_group": "P6_3/mmc", "share_of_atoms": 0.04, "formation_energy_eV_per_atom": -0.8, "structure_is_from": "Alexandria"}], "energy_above_that_mixture_meV_per_atom": 63}, "structure": {"cell": {"a": 5.334, "c": 3.843}, "sites": [["La", "2e", 0, 0.5, 0.5], ["Ir", "1a", 0, 0, 0], ["Cu", "1c", 0.5, 0.5, 0], ["C", "1b", 0, 0, 0.5]], "relaxed_in": "r²SCAN", "before_relaxation": {"source": "a calculated one from the Alexandria database", "space_group": "P4/mmm", "cell": {"a": 5.321, "c": 3.875}, "sites": [["La", "2e", 0, 0.5, 0.5], ["Ir", "1a", 0, 0, 0], ["Cu", "1c", 0.5, 0.5, 0], ["C", "1b", 0, 0, 0.5]]}}, "notes_on_the_results": {"notes": ["The formation energy is relative to double hcp La, fcc Ir, fcc Cu and graphite.", "No lower state came from starting with parallel spins."]}, "run_times": {"relaxation_and_ground_state": ["The learned potential PET-MAD, first guess at the structure, which DFT may not use (5 atoms): 13 s on 4 vCPUs (Intel Xeon).", "r²SCAN single point, 5 runs (5 atoms): from 7 s (72 k-points, spin-polarised) to 14 s (784 k-points) on 4 vCPUs (Intel Xeon), summing to 50 s.", "r²SCAN relaxation (5 atoms, 350 k-points, 4 steps): 17 s on 4 vCPUs (Intel Xeon).", "r²SCAN single point with band energies (5 atoms, 432 k-points, bands at 184 k-points): 20 s on 4 vCPUs (Intel Xeon).", "r²SCAN single point with density of states (5 atoms, 250 k-points, 2,000-point k-mesh for the density of states): 15 s on 4 vCPUs (Intel Xeon).", "r²SCAN+SOC single point with density of states (5 atoms, 250 k-points, 2,000-point k-mesh for the density of states): 10 s on 16 vCPUs (AMD EPYC).", "Together these used 10 vCPU-minutes."]}}